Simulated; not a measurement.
{"formula": "Li2Zr2Ni2GaAl", "space_group": "P-4m2", "property": "relaxed structure and formation energy", "method": {"name": "r²SCAN", "program": "dft", "known_error": "On alloys and other crystals with few anions or none in our tests, it missed measured formation enthalpies by 0.05 eV per atom and volumes by 1.5% on average. Its competing phases and elements may have used any of our builds. Put on one zero, their energies agreed within 0.13 meV per atom in nine of ten, but about one magnetic run in fifty ended in another state."}, "notes": ["A learned potential took the relaxation's first steps, and DFT finished it. No distortion of lower symmetry was looked for, except any that an order of spins or orbitals brings, so the crystal may be unstable against one.", "The hull is built from a list of measured and predicted phases of these elements, in the same method. Most of those were relaxed by a learned potential and then loosely by DFT, which in a few left the potential's cell as it was.", "In our tests the cohesive energies of 22 transition metals missed by 0.4 eV per atom on average, and a compound carries its elements' errors in proportion.", "A label such as Zr1 counts that element's sites, in the structure's order.", "Our list of phases has no other structure of this formula, so none was compared.", "In an intermetallic compound, boride, carbide or silicide of a transition metal, the gap in r²SCAN can be too wide as well as too narrow."], "structure": {"cell": {"a": 4.315, "c": 6.104}, "sites": [["Li", "2g", 0, 0.5, 0.2458], ["Zr", "1a", 0, 0, 0], ["Zr", "1c", 0.5, 0.5, 0.5], ["Ni", "2g", 0, 0.5, 0.7474], ["Ga", "1b", 0.5, 0.5, 0], ["Al", "1d", 0, 0, 0.5]], "relaxed_in": "r²SCAN", "before_relaxation": {"source": "a calculated one from the Open Quantum Materials Database", "space_group": "P-4m2", "cell": {"a": 4.342, "c": 6.141}, "sites": [["Li", "2g", 0, 0.5, 0.2489], ["Zr", "1a", 0, 0, 0], ["Zr", "1c", 0.5, 0.5, 0.5], ["Ni", "2g", 0, 0.5, 0.7485], ["Ga", "1b", 0.5, 0.5, 0], ["Al", "1d", 0, 0, 0.5]]}}, "values": {"formation_energy_eV_per_atom": -0.535, "energy_above_hull_meV_per_atom": 0, "cohesive_energy_eV_per_atom": 4.32, "band_gap_eV": 0.94, "gap_is_direct": false, "least_direct_gap_eV": 1.0, "density_g_per_cm3": 6.0, "volume_Å3_per_atom": 14.21, "magnetic_order": "none", "dimensions_of_bonding": 3, "is_polar": false, "nearest_neighbours_Å": {"Li–Ga": 2.63, "Li–Zr": 2.63, "Ni–Al": 2.63, "Zr–Ni": 2.63}, "neighbours": {"Li": "4 Zr (2 at 2.63 and 2 at 2.66 Å), 2 Ga at 2.63 Å, 2 Al at 2.66 Å and 6 Ni (1 at 3.04, 4 at 3.05 and 1 at 3.06 Å)", "Zr1": "4 Li at 2.63 Å, 4 Ni at 2.65 Å, 4 Ga at 3.05 Å and 2 Al at 3.05 Å", "Zr2": "4 Ni at 2.63 Å, 4 Li at 2.66 Å, 4 Al at 3.05 Å and 2 Ga at 3.05 Å", "Ni": "4 Zr (2 at 2.63 and 2 at 2.65 Å), 2 Al at 2.63 Å, 2 Ga at 2.65 Å and 6 Li (1 at 3.04, 4 at 3.05 and 1 at 3.06 Å)", "Ga": "4 Li at 2.63 Å, 4 Ni at 2.65 Å and 6 Zr at 3.05 Å", "Al": "4 Ni at 2.63 Å, 4 Li at 2.66 Å and 6 Zr at 3.05 Å"}, "lowest_mixture_of_other_formulas": [{"formula": "LiZrNiGa", "space_group": "F-43m", "share_of_atoms": 0.5, "formation_energy_eV_per_atom": -0.548, "structure_is_from": "Alexandria"}, {"formula": "ZrNiAl", "space_group": "P-62m", "share_of_atoms": 0.375, "formation_energy_eV_per_atom": -0.677, "structure_is_from": "the Materials Project"}, {"formula": "Li", "share_of_atoms": 0.125}], "energy_above_that_mixture_meV_per_atom": -7}, "notes_on_the_results": {"notes": ["The formation energy is relative to bcc Li, ω-Zr (lower in r²SCAN than its usual form), ferromagnetic fcc Ni, α-Ga and fcc Al.", "No moments survive from a start with parallel spins.", "The band gap is indirect, from A to M. The least direct gap lies at a point near k = (0.31, 0.31, 0). Here k is in the reciprocal axes of the conventional cell."]}, "run_times": {"relaxation_and_ground_state": ["The learned potential PET-OMat, first guess at the structure, which DFT may not use (8 atoms): 7 s on 4 vCPUs (Intel Xeon).", "r²SCAN single point, 3 runs (8 atoms): from 14 s (360 k-points) to 20 s (432 k-points) on 4 vCPUs (Intel Xeon), summing to 50 s.", "r²SCAN relaxation (8 atoms, 150 k-points, 4 steps): 17 s on 4 vCPUs (Intel Xeon).", "r²SCAN single point with band energies, 3 runs (8 atoms, 245 k-points): from 16 s (bands at 20 k-points) to 22 s (bands at 124 k-points) on 4 vCPUs (Intel Xeon), summing to 58 s.", "Together these used 8.8 vCPU-minutes."]}}